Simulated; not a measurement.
{"formula": "TlPuO4", "space_group": "P2_1/c", "property": "refractive index and optical absorption", "method": {"name": "r²SCAN by independent particles, moved to HSE06's gap, without excitons, local fields, phonons or spin–orbit coupling", "program": "dft", "known_error": "We have no test on magnets, and in our tests on 54 other crystals with direct gaps over 1.2 eV, it missed the refractive index measured below the gap by 3% on average."}, "notes": ["In a magnet one shift for all transitions is crude, and those within an ion's own shell, which colour many such crystals, are missing. With Tl and Pu, spin–orbit coupling could lower the edge by anything from almost nothing to about 1.2 eV, and no value from this spectrum is corrected for that. If p, d or f levels of Tl and Pu form a band edge, spin–orbit coupling mixes them, which can brighten a weak or forbidden transition, though not one that parity forbids, and can shrink the spread between polarisations. r²SCAN misplaces the f levels of Pu, so the transitions from or to them are unreliable.", "Spin–orbit coupling, which is left out, splits a partly filled f shell, and may change the gap and this spectrum markedly.", "The onsets share the error of HSE06's gap. We have no test on such magnets, and in our tests on four magnetic dioxides of actinides HSE06 missed the measured gap by 0.3 eV on average.", "Coordinates of k are in the reciprocal axes of the conventional cell.", "The remaining notes are on the crystal's structure and ground state.", "A partly filled 5f shell has several states in r²SCAN, and a calculation can end in one that is up to 0.1 eV per atom above the lowest, with another gap and another ranking of the magnetic orders.", "r²SCAN puts the filled 5f levels of plutonium too high and the empty ones too low, so the real gap may be much wider than r²SCAN's, as it was by 1.5 to 2 eV in our tests of three dioxides.", "With spin–orbit coupling a gap in r²SCAN is usually too narrow, so it needn't be nearer the real one than the gap without.", "r²SCAN can choose the wrong magnetic order, or give one to a crystal that really has none."], "caution": "The crystal's structure or ground state is in some doubt; see the notes after the results.", "values": {"refractive_index_at_long_wavelengths": 2.28, "electronic_permittivity": 5.2, "refractive_index_at_589_nm": 2.42, "refractive_index_at_589_nm_by_polarisation": {"along b": 2.34, "at 42° from a": 2.37, "at 45° from c": 2.54}, "birefringence_at_long_wavelengths": 0.184, "birefringence_at_589_nm": 0.203, "abbe_number": 11, "onset_of_direct_absorption_at_1_per_μm_eV": 3.01, "onset_above_band_gap_eV": 0.08, "onset_of_direct_absorption_at_10_per_μm_eV": 3.25, "direct_absorption_at_589_nm_per_μm": 0, "efficiency_of_an_ideal_solar_cell_0.5_μm_thick_by_direct_absorption_percent": 4.3}, "structure": {"cell": {"a": 6.221, "b": 5.86, "c": 5.532, "beta": 93.56}, "sites": [["Tl", "2a", 0, 0, 0], ["Pu", "2d", 0.5, 0, 0.5], ["O", "4e", 0.2232, 0.0936, 0.5206], ["O", "4e", 0.4135, 0.669, 0.7117]], "relaxed_in": "r²SCAN", "starting_structure": "a calculated one from the Alexandria database"}, "ground_state": {"method": "r²SCAN", "program": "dft", "energy_above_hull_meV_per_atom": 96, "magnetic_order": "antiferromagnetic"}, "notes_on_the_results": {"notes": ["Every transition is moved up by 1.17 eV, which makes the least direct gap 3.01 eV, as in HSE06. The band gap in HSE06 is 2.93 eV, and without phonons nothing is absorbed between the two.", "The transition across r²SCAN's least direct gap, at a point near k = (0.03, 0.23, 0.03), is weak: its Kane energy 2|p|²/m is 0.13 eV, as a mean over polarisations. No transition at that point up to 3.0 eV higher has a mean Kane energy of 1 eV.", "Some polarisation reaches 1 per μm at 3.01 eV, and at 3.29 eV all of them do, a spread of 0.28 eV. The first polarisation lies at 21° from c and the last at 14° from a, 86° apart.", "Up to 10 eV, the mean ε₂, smoothed by 0.1 eV, has peaks of 4.2 at 4.2 eV, 6.0 at 7.3 eV and 5.9 at 8.4 eV.", "Sunlight (AM1.5G) offers 2.3 mA/cm² above the band gap of 2.93 eV, of which a film 500 nm thick on a mirror, with no reflection at its front, absorbs 1.8 by direct transitions. With only the radiative loss of a perfect absorber with that gap, a film's efficiency would be 4.3%.", "The remaining notes are on the crystal's structure and ground state.", "The ground state's moments on plutonium are the spins alone, without the orbital moments that spin–orbit coupling brings. The real moments on plutonium, and their order, may be quite different, or they may vanish."]}, "run_times": {"this_property": ["HSE06 single point with band energies, 2 runs (12 atoms, 36 k-points, bands at 8 k-points, spin-polarised): 4.3 to 4.9 min each on 16 vCPUs (Intel Xeon).", "PBEsol+U single point, 2 runs (12 atoms, 16 k-points, spin-polarised): 13 to 14 s each on 4 vCPUs (Intel Xeon).", "PBEsol+U search for the lowest filling of the orbitals (12 atoms, 16 k-points, spin-polarised, light settings): 10 s on 4 vCPUs (Intel Xeon).", "r²SCAN single point with independent-particle optics, 2 runs (12 atoms, 200 k-points, spin-polarised): 50 s (1 k-point for the optics, 43 empty bands) and 6.1 min (66 empty bands, k·p interpolation between the k-points) on 16 vCPUs.", "Together these used 4.3 vCPU-hours."]}}